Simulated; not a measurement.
{"formula": "Pb2Bi2O7", "space_group": "Cm", "property": "effective masses", "method": {"name": "r²SCAN without spin–orbit coupling or phonons, as the bare bands' conductivity masses, averaged over each edge's carriers at 300 K", "program": "The DFT code and BoltzTraP2 26.3.1", "known_error": "In our tests against HSE06 with spin–orbit coupling, r²SCAN's mean masses were 8% off for the electrons of 12 semiconductors and 13% off for the holes of nine, which were mostly too light."}, "notes": ["A carrier's mass is the harmonic mean over directions.", "The distance to the next band is the least at one k-point, among the states within 0.1 eV of the edge.", "Spin–orbit coupling on its heavy atoms can change the masses markedly.", "Coordinates of k are in the reciprocal axes of the conventional cell.", "The remaining notes are on the crystal's structure and ground state.", "The gap in r²SCAN is typically 20 to 30% too narrow, by our tests."], "caution": "The crystal's structure or ground state is in some doubt; see the notes after the results.", "structure": {"cell": {"a": 8.325, "b": 7.065, "c": 5.481, "beta": 92.41}, "sites": [["Pb", "2a", 0, 0, 0], ["Pb", "2a", 0.4949, 0, 0.9699], ["Bi", "4b", 0.231, 0.2477, 0.5052], ["O", "2a", 0.2001, 0, 0.2718], ["O", "2a", 0.2747, 0, 0.7472], ["O", "2a", 0.7455, 0, 0.8985], ["O", "4b", 0.4808, 0.2287, 0.2224], ["O", "4b", 0.5086, 0.2741, 0.724]], "relaxed_in": "r²SCAN", "starting_structure": "a calculated one from the Alexandria database"}, "values": {"electron_mass_mₑ": 0.51, "electron_masses_by_direction_mₑ": {"along b": 0.38, "along a": 0.44, "normal to the ab plane": 0.96}, "electron_density_of_states_mass_mₑ": 0.53, "effective_density_of_conduction_states_at_300_K_per_cm3": 9.6e+18, "conduction_bottom_at": "zone-boundary point k = (0, 0, 0.5)", "distance_to_the_next_conduction_band_eV": 1.73, "hole_mass_mₑ": 2.5, "hole_masses_by_direction_mₑ": {"at 11° from the normal to the bc plane": 2.0, "along b": 2.3, "at 11° from c": 3.8}, "hole_density_of_states_mass_mₑ": 2.4, "effective_density_of_valence_states_at_300_K_per_cm3": 9.5e+19, "valence_top_at": "zone-boundary point k = (0, 0, 0.5)", "distance_to_the_next_valence_band_eV": 0.4}, "ground_state": {"method": "r²SCAN", "program": "dft", "energy_above_hull_meV_per_atom": 65, "magnetic_order": "none"}, "notes_on_the_results": {"notes": ["The remaining notes are on the crystal's structure and ground state.", "The crystal lies 65 meV per atom above another structure of this formula, one built by analogy with a form of Bi₂Hf₂O₇, in space group Fdd2."]}, "run_times": {"this_property": ["r²SCAN single point with band energies (11 atoms, 72 k-points, bands at 109 k-points): 27 s on 4 vCPUs (Intel Xeon).", "r²SCAN single point with band energies, 4 runs (11 atoms, 72 k-points): from 14 s (bands at 262 k-points) to 21 s (bands at 270 k-points) on 16 vCPUs (Intel Xeon), summing to 69 s.", "BoltzTraP2, band interpolation and Boltzmann transport (11 atoms, 3 bands, 609 irreducible k-points): 11 s on 4 vCPUs (AMD EPYC).", "Together these used 21 vCPU-minutes."]}}